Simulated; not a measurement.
{"formula": "Y4RhIr2", "space_group": "R-3m", "property": "optical response and colour of a metal", "method": {"name": "r²SCAN", "program": "dft", "known_error": "In our tests on 21 metals, its reflectance near 633 nm missed the measured one by 4 percentage points in the median, but by 19 to 28 in copper, TiN and AuAl₂, and in an earlier test by 38 in VN."}, "notes": ["The spectrum is that of independent particles, without local fields or spin–orbit coupling. The free electrons' damping isn't calculated, but taken as 0.1 eV. The transitions between bands are smeared by 0.1 eV, and their lifetimes, which would smooth peaks and dips, are left out.", "A reflectance is a flat surface's at normal incidence, and the colour is that of its mirror reflection in daylight. They and ε are means over polarisations. The film is free-standing and has that mean ε, and the sunlight is AM1.5G. The sphere is far smaller than the wavelength, and a value for a range is a mean over photon energy.", "The lowest plasmon is taken as the first energy at which ε₁ rises through zero with an ε₂ under 2, or under 5 if that zero is sharp. The strongest peak of energy loss can lie far higher. Over 8 eV ε₁ often grazes zero, so the plasmon can be many eV wide, and another zero could have counted. Its energy hasn't been tested against measurement."], "values": {"unscreened_plasma_energy_of_free_electrons_eV": 3.74, "least_unscreened_plasma_energy_over_polarisations_eV": 3.66, "polarisation_of_plasmon_and_onset": "none, as they are those of the mean ε", "lowest_plasmon_eV": 11.34, "interband_onset_eV": null, "reflectance_percent": {"450 nm": 44, "550 nm": 52, "633 nm": 56, "650 nm": 56}, "permittivity_at_633_nm": {"ε1": -3.6, "ε2": 18}, "interband_ε2": {"0.5 eV": 31, "0.75 eV": 35, "1 eV": 36, "1.25 eV": 27, "1.5 eV": 24, "2 eV": 17, "3 eV": 8.9, "5 eV": 9.5}, "plasmonic_quality_−ε1/ε2_at_633_nm": 0.2, "colour_CIELAB": {"L*": 77, "a*": 2, "b*": 9, "C*": 9}, "sunlight_absorbed_by_an_opaque_piece_percent": 45, "daylight_through_a_10_nm_film_percent": 32, "width_of_hyperbolic_range_eV": 0.0, "absorption_of_a_small_sphere_in_water_um2_per_um3": {"400 to 700 nm": 21, "700 to 1350 nm": 5.5}, "mean_interband_ε2_from_800_to_2500_nm": 31}, "structure": {"cell": {"a": 4.802, "c": 23.571}, "sites": [["Y", "6c", 0, 0, 0.1257], ["Y", "6c", 0, 0, 0.3763], ["Rh", "3a", 0, 0, 0], ["Ir", "6c", 0, 0, 0.2503]], "relaxed_in": "r²SCAN", "starting_structure": "a calculated one from the Alexandria database"}, "ground_state": {"method": "r²SCAN", "program": "dft", "energy_above_hull_meV_per_atom": 0, "magnetic_order": "none"}, "notes_on_the_results": {"notes": ["The free electrons' plasma energy is 3.74 eV (3.8 across c and 3.7 along c). The mean ε₁ first rises through zero at 0.73 eV, but with an ε₂ of 39 that is too damped to count as a plasmon. The lowest zero that is sharp, or has little loss, is the plasmon at 11.34 eV.", "Up to 8 eV, the mean ε₂ of the transitions between bands has a local peak of 11 at 4.2 eV. It is already over 1 at 0.3 eV, the lowest energy that is looked at, so no onset is given. A clear window, in which it stays under 1 just above the plasmon, is looked for only where the plasmon lies under 5 eV.", "At 633 nm, depending on the polarisation, it reflects 57% across c and 53% along c, a contrast of 5 points by the unrounded values.", "The absorption of a small sphere of it in water has no strong, clear peak between 0.5 and 5 eV, but rises to 50 μm² per μm³ by 5 eV. The sphere's plasmon needs ε₁ near −3.5 and a small ε₂.", "From 0.65 eV to 1.02 eV, ε₁ is negative for one polarisation and positive for another, and that is the widest of several such stretches. But to count as hyperbolic it has to be larger in size than ε₂ in both, and no such range is 0.05 eV wide. Within that stretch it comes nearest at 0.68 eV, where ε is −5.0 + 41i across c and 3.8 + 32i along c."]}, "run_times": {"this_property": ["r²SCAN single point with independent-particle optics (7 atoms, 500 k-points, 80 empty bands): 27 min on 4 vCPUs (AMD EPYC)."]}}